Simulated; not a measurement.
{"formula": "NiTiO3", "space_group": "R-3", "property": "relaxed structure and ground state", "method": {"name": "B3LYP", "program": "dft", "in_general": "The crystal is relaxed with density functional theory in a plane-wave PAW code, using B3LYP, a hybrid functional that was fitted to molecules, with a fifth of exact exchange, with spin. DFT starts from a learned potential's guess (PET-MAD or PET-OMat) where that lies near the starting structure, and from the starting structure too where the guess goes far. A few collinear magnetic orders are tried wherever a moment survives, and the relaxation keeps the starting symmetry unless such an order lowers it. All this is at 0 K, for perfectly ordered crystals, without zero-point energy, spin–orbit coupling, a Hubbard U or long-range dispersion forces. Here r²SCAN relaxes each crystal first and searches its magnetic orders. B3LYP then relaxes it again on a coarser k-mesh, and its energy is corrected to the usual mesh by the change that r²SCAN shows between the two. In HSE06, where we tested it, that leaves an error of about 2 meV per atom in an insulator, and up to 20 in a metal. Where both functionals give a crystal no moments and a gap of over 0.15 eV, and r²SCAN shows that the coarser mesh displaces its structure, that is corrected in the same way.", "caveats": ["Elemental Ni's magnetic order and energy are in doubt, since its d orbitals have several states. In our tests in HSE06, a ferromagnet of lower symmetry lay 0.05 eV per atom below the cubic one that was compared."]}, "notes": ["Elemental Ni's magnetic order and energy are in doubt, since its d orbitals have several states. In our tests in HSE06, a ferromagnet of lower symmetry lay 0.05 eV per atom below the cubic one that was compared."], "structure": {"cell": {"a": 5.062, "c": 13.937}, "sites": [["Ni", "6c", 0, 0, 0.1498], ["Ti", "6c", 0, 0, 0.3567], ["O", "18f", 0.0181, 0.7016, 0.2537]], "relaxed_in": "B3LYP", "starting_structure": "a measured one from the Crystallography Open Database", "before_relaxation": {"space_group": "R-3", "cell": {"a": 5.032, "c": 13.792}, "sites": [["Ni", "6c", 0, 0, 0.1494], ["Ti", "6c", 0, 0, 0.3555], ["O", "18f", 0.0178, 0.7027, 0.2545]]}}, "values": {"volume_Å3_per_atom": 10.31, "density_g_per_cm3": 4.98, "band_gap_eV": 4.45, "least_direct_gap_eV": 4.45, "magnetic_order": "antiferromagnetic", "net_spin_moment_μB_per_formula_unit": 0.0, "largest_atomic_spin_moment_μB": 1.68}, "measured": ["Measured at an unlisted temperature: a = 5.032 Å and c = 13.792 Å (Liferovich and Mitchell, Physics and Chemistry of Minerals, 2005; COD 9007389). The relaxed volume is 2.3% larger. In the measured cell, the relaxed fractional coordinates put every atom within 0.02 Å of its measured place."], "notes_on_the_results": {"notes": ["Relaxed NiTiO₃: space group R-3, 10 atoms in the primitive cell, 10.31 Å³ per atom, 4.98 g/cm³", "Neighbours: Ni has 6 O (3 at 2.07 and 3 at 2.13 Å) [NiO₆ octahedron, angles 79 to 99°]. Ti has 6 O (3 at 1.86 and 3 at 2.12 Å) [TiO₆ octahedron, uneven bonds, angles 79 to 104°]. O has 2 Ti at 1.86 and 2.12 Å and 2 Ni at 2.07 and 2.13 Å. The shortest Ni–Ti distance is 2.88 Å, Ni–Ni 2.96 Å and Ti–Ti 2.99 Å.", "Formation energy: −2.606 eV per atom, from ferromagnetic fcc Ni (space group Fm-3m), hcp Ti (space group P6_3/mmc) and O₂ molecules.", "Magnetism: antiferromagnetic, with no net moment. Spins are parallel out to 2.96 Å, and opposed in all of the Ni–Ni pairs at 4.18 Å and in none at 5.06 Å. The spins form alternating (001) layers, 4.6 Å apart. The moments within atomic spheres, whose radii are about 0.4 of each atom's shortest bond and so grow with it, are Ni ±1.68, Ti ±0.03, O ±0.07 μB. r²SCAN searched the magnetic orders from nine collinear starts, and its best with opposed spins was then relaxed in B3LYP, as were parallel spins. In B3LYP it lies 2.2 meV per Ni below them. In r²SCAN itself, the best order with opposed spins lies 4.8 meV per Ni below parallel spins.", "r²SCAN had relaxed the crystal to 10.00 Å³ per atom.", "Band gap (B3LYP): 4.45 eV, direct. That is in the zone of the magnetic cell, which is twice as large as the crystal's primitive cell and folds its bands. On this structure r²SCAN's gap is 2.42 eV, and its least direct gap is 2.53 eV."]}, "run_times": {"this_calculation": ["r²SCAN single point, 12 runs: from 4 s (10 atoms, 4×4×4 k-mesh, light settings) to 28 s (10 atoms, 4×4×4 k-mesh, spin-polarised, light settings) on 4 vCPUs (Intel Xeon), summing to 3.4 min.", "r²SCAN single point, 5 runs (spin-polarised): from 10 s (10 atoms, 432 k-points) to 41 s (20 atoms, 242 k-points) on 16 vCPUs, summing to 92 s.", "r²SCAN relaxation (10 atoms, 98 k-points, spin-polarised, 6 steps): 25 s on 16 vCPUs (Intel Xeon).", "B3LYP single point, 4 runs (spin-polarised): from 34 s (10 atoms, 4×4×4 k-mesh) to 2.0 min (20 atoms, 32 k-points) on 16 vCPUs (Intel Xeon), summing to 4.9 min.", "PBEsol+U single point, 2 runs (spin-polarised): 7 s (10 atoms, 3×3×3 k-mesh) and 8 s (20 atoms, 16 k-points) on 4 vCPUs (Intel Xeon).", "B3LYP relaxation, 2 runs (spin-polarised): 3.4 min (10 atoms, 4×4×4 k-mesh, 7 steps) and 6.9 min (20 atoms, 32 k-points, 8 steps) on 16 vCPUs (Intel Xeon).", "r²SCAN single point with band energies, 3 runs (20 atoms, 242 k-points, spin-polarised): from 17 s (bands at 15 k-points) to 46 s (bands at 47 k-points) on 16 vCPUs (Intel Xeon), summing to 81 s.", "B3LYP single point with band energies (20 atoms, 32 k-points, bands at 2 k-points, spin-polarised): 81 s on 16 vCPUs (Intel Xeon).", "Together these used 5.5 vCPU-hours."]}}